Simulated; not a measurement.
{"formula": "RbCr2F12", "space_group": "P1", "property": "electric field gradients and quadrupole couplings", "method": {"name": "r²SCAN+U+rVV10 (U = 1 eV on Cr)", "program": "dft", "known_error": "In our tests on 74 crystals, none a known magnet or with a U, 83 quadrupole couplings lay typically 10% from the measured ones, but small ones can be far off, and in four salts with nearly degenerate d orbitals Fe's Mössbauer splittings were mostly 1.6 to 3 times too large."}, "notes": ["The gradients are for atoms at rest. Vzz is the tensor's principal value of largest size. A coupling is the size of eQVzz/h, for the isotope's tabulated quadrupole moment Q (Stone, IAEA, INDC(NDS)-0833, 2021). A site's number counts its element's sites in the structure's order.", "The gradients are those of the magnetic state, whose order, uneven filling of the orbitals or slight distortion can give a site a gradient or an asymmetry that the structure's symmetry forbids. Where it makes a site's atoms differ, the largest is given. An NQR line leaves out the hyperfine field of that order, which would split it.", "The remaining notes are on the crystal's structure and ground state.", "The crystal's structure is within 0.1 Å of space group P-1.", "r²SCAN+U+rVV10 can choose the wrong magnetic order, or give one to a crystal that really has none."], "caution": "The crystal's structure or ground state is in some doubt; see the notes after the results.", "values": {"sites": {"Rb": {"Vzz_1e21_V_per_m2": 1.6, "asymmetry": 0.2, "Vzz_axis": "at 84° to its shortest bond (to F)", "isotope": "87Rb", "quadrupole_coupling_size_MHz": 5.18, "highest_NQR_line_MHz": 2.61}, "Cr1": {"Vzz_1e21_V_per_m2": 6.19, "asymmetry": 0.14, "isotope": "53Cr", "quadrupole_coupling_size_MHz": 22.4, "highest_NQR_line_MHz": 11.3}, "Cr2": {"Vzz_1e21_V_per_m2": -5.71, "asymmetry": 0.79, "isotope": "53Cr", "quadrupole_coupling_size_MHz": 20.7, "highest_NQR_line_MHz": 11.4}, "F1": {"Vzz_1e21_V_per_m2": 8.43, "asymmetry": 0.26}, "F2": {"Vzz_1e21_V_per_m2": 8.67, "asymmetry": 0.04}, "F3": {"Vzz_1e21_V_per_m2": 7.79, "asymmetry": 0.31}, "F4": {"Vzz_1e21_V_per_m2": 9.82, "asymmetry": 0.07}, "F5": {"Vzz_1e21_V_per_m2": 9.03, "asymmetry": 0.33}, "F6": {"Vzz_1e21_V_per_m2": 9.89, "asymmetry": 0.2}, "F7": {"Vzz_1e21_V_per_m2": 8.88, "asymmetry": 0.24}, "F8": {"Vzz_1e21_V_per_m2": 8.9, "asymmetry": 0.31}, "F9": {"Vzz_1e21_V_per_m2": 7.79, "asymmetry": 0.36}, "F10": {"Vzz_1e21_V_per_m2": 9.73, "asymmetry": 0.13}, "F11": {"Vzz_1e21_V_per_m2": 8.62, "asymmetry": 0.47}, "F12": {"Vzz_1e21_V_per_m2": 9.88, "asymmetry": 0.23}}}, "structure": {"cell": {"a": 4.846, "b": 4.826, "c": 8.802, "alpha": 78.54, "beta": 93.55, "gamma": 82.82}, "sites": [["Rb", "1a", 0, 0, 0], ["Cr", "1a", 0.3864, 0.6856, 0.7154], ["Cr", "1a", 0.6101, 0.3168, 0.2831], ["F", "1a", 0.3416, 0.1713, 0.3735], ["F", "1a", 0.1806, 0.0171, 0.681], ["F", "1a", 0.2396, 0.6144, 0.5479], ["F", "1a", 0.469, 0.2444, 1.1055], ["F", "1a", 0.4083, 0.6544, 0.2371], ["F", "1a", 0.5272, 0.7626, 0.8922], ["F", "1a", 0.5885, 0.3506, 0.7655], ["F", "1a", 0.8158, -0.0168, 0.3176], ["F", "1a", 0.7598, 0.3882, 0.4497], ["F", "1a", 0.873, 0.4638, 0.1747], ["F", "1a", 0.6562, 0.8277, 0.6223], ["F", "1a", 1.1216, 0.5387, 0.8239]], "relaxed_in": "r²SCAN+U+rVV10 (U = 1 eV on Cr)", "starting_structure": "a guess, made by putting other elements into another crystal's structure, and relaxing or resizing it with learned potentials"}, "ground_state": {"method": "r²SCAN+U+rVV10", "program": "dft", "energy_above_hull_meV_per_atom": 12, "magnetic_order": "ferromagnetic", "kind_of_order_is_decided_in_this_method": false}, "notes_on_the_results": {"notes": ["At Cr1, Cr2, F1, F2, F3, F4, F5, F6, F7, F8, F9, F10, F11 and F12, a coarser mesh of k-points may change the gradient by up to a quarter, or by 0.04 × 10²¹ V/m² where it is small.", "The remaining notes are on the crystal's structure and ground state.", "The crystal's relaxation moved far from the starting structure.", "The magnetic order is undecided, since the lowest states are too close to rank with confidence.", "The electrons with a U may settle in several states, and this is the lowest that a search found in this cell.", "The ground state's Fermi level lies about 0.2 eV above a gap of about 1.5 eV, with 1 electron between them for every 15 atoms, and about 0.1 eV below a gap of about 0.4 eV, with 1 hole between them for every 15 atoms.", "The crystal comes out as a metal with its U, which suits insulators: a U favours moments, and an order of charges or orbitals that would open a gap can be missed."]}, "run_times": {"this_property": ["r²SCAN+U+rVV10 single point with electric field gradients, 2 runs (15 atoms, spin-polarised): 4.6 min (480 k-points) and 14 min (1,040 k-points) on 16 vCPUs (Intel Xeon)."]}}